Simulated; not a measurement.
{"film": "amorphous InGaZnO₄ (cooled at 270 K/ps)", "defect": "an oxygen vacancy", "method": "Plane-wave PAW DFT in VASP 6.6.1, with the potentials In_d, Ga_d_GW, Zn, O and H, at 450 eV, in a periodic amorphous cell of about 72 metal atoms, made self-consistent at the one k-point (¼, ¼, ¼). Each run begins with a rough one in PBEsol, which in a charged cell gives a BRMIX warning, as it starts from neutral atoms. Every run is a single point at a structure that r²SCAN relaxed in our DFT code, in a cell that a learned potential had quenched. A defect's structure is a minimum from a search about one site. It needn't be the lowest there, nor its charge the stable one. The cell has one defect for about 100 O, and a uniform background cancels any charge. Its O are matched to the perfect film's by the least movement, which also names any vacant site, and a distance from the defect is from the nearest of that site and its H. The O K edge is the absorption of X-rays by one O's 1s electron, in the dipole approximation, as the mean of three polarisations. The cell is made self-consistent, without spin, with a whole 1s electron or half of one taken from that O and from the cell, in the meta-GGA r²SCAN or LAK. With that density held, the empty levels are found at four special k-points. A line's energy is its level, plus the cost in total energy of the whole hole in the same functional, plus one constant for each method, which puts crystalline ZnO's highest peak at 537.6 eV, the median of seven published spectra, which span 1.1 eV. Lines are Gaussians, 1 eV wide at half height, and there are no vibrations or excitations of a second electron. Everything is for 528 to 548 eV. The edge is where the cross-section first reaches 0.25 Mb, the mean energy is weighted by it, and a peak is a maximum that stands out by 3% of the highest. An initial-state shift is the depth of r²SCAN's 1s level with no hole, less the mean in the perfect cell. For that, the levels of the half of the atoms that lie furthest from the defect are aligned with the perfect cell's. The O is the hydroxyl's, or at a vacancy the one within 4 Å whose level the vacancy changes most, up or down. It's compared with the O at the same site of the perfect film. A film's spectrum would be the mean over all its O. In, Ga and Zn count as bonded to O within 2.65, 2.35 and 2.5 Å, and to H within 2.45, 2.2 and 2.25, and H to O within 1.3.", "film's_making": "The film is modelled by 8 cubic, periodic and stoichiometric cells of 168 atoms, with no surface and no hydrogen of their own. A learned potential cooled each from a melt, at 270 K/ps from 1,900 to 700 K, at no pressure. r²SCAN relaxed the cells to zero pressure, though a cube keeps a shear stress of about 1 GPa, and aged them: it put a vacancy (neutral, and +2) or a proton at each O, or a hydride beside each metal atom, relaxed, undid that and relaxed again, and kept any form that was over 0.04 eV lower with no O–O or metal–metal bond. A wider search can still find lower ones. A sputtered or ALD film isn't made so, and its structure may differ.", "known_errors": "At three sites in r²SCAN with a whole hole, a 3×3×3 mesh in place of the four k-points changed the cross-section by 1% on average, and moved the edge and peaks by at most 0.1 eV, though a faint peak can come or go. No larger cell was tried, and no second code has repeated a spectrum.", "lab_check": "Six measured peaks of crystalline β-Ga₂O₃, In₂O₃ and Mg(OH)₂ were compared with our nearest ones. On the scale that we had fixed beforehand, from the highest peaks of ZnO and MgO, r²SCAN's with a whole hole were 1.0 eV off on average, or 30% of the peaks' spacing, which misses our bar of 15%. That matched different peaks of MgO, so after seeing the spectra we set the scale here on ZnO alone. On it the miss is 0.5 eV (15%) with a whole hole in either functional, which is no fresh test. Half a hole does as well on the oxides, but gives no separate first peak in the hydroxide. The heights weren't checked, and we found no measured spectrum of a film like these or of a defect.", "series": "O K edges: oxygen vacancies in amorphous InGaZnO₄ (cooled at 270 K/ps)", "cell": {"name": "cell 2, site 146", "atoms_with_no_defect": "In24 Ga24 Zn24 O96", "side_Å": 13.05, "film's_density_g/cm³": 5.75}, "charge": "0", "metals_about_the_vacant_site_in_the_perfect_film": "InGaZn2", "atoms_within_4_Å_of_the_defect_or_described_below,_by_their_numbers_in_this_cell,_xyz_in_Å": "the vacant site: 0.00 0.00 0.00; Ga 26: -1.01 0.44 1.28; In 21: 0.61 1.56 -0.66; Zn 59: -1.42 -0.77 -1.89; Zn 63: 2.42 -0.91 0.02; O 88: 2.27 0.44 -1.30; O 159: -1.46 1.11 -1.99; O 109: -1.16 -1.12 2.25; O 87: -2.78 0.43 0.45; O 76: 2.46 -0.20 1.72; O 155: 1.35 2.80 0.90; Ga 41: -2.81 1.73 -0.86; O 79: -1.48 1.84 2.51; O 92: 2.19 -2.58 -0.77; O 125: -0.20 -1.61 -3.20; O 122: -2.20 -2.42 -1.56; O 105: 0.81 3.40 -1.66; In 8: 2.80 1.86 1.97; Zn 69: 1.54 -2.58 -2.55; In 17: -0.65 -3.17 2.31; O 113: -2.24 3.31 -0.08", "O": "atom 76", "is": "the most changed O within 4 Å", "neighbours_(and_how_many_O_each_metal_has)": "Zn at 1.84 Å (3 O), In at 2.09 Å (6 O), In at 2.11 Å (6 O)", "from_the_defect_Å": 3.0, "in_the_perfect_film": "Zn at 1.86 Å (4 O), In at 2.08 Å (6 O), In at 2.08 Å (6 O)", "moved_from_there_Å": 0.02, "initial-state_shift_in_r²SCAN_eV": -0.52, "of_which_the_change_from_the_perfect_film_eV": 0.27, "absorption_in_the_perfect_film": {"cross-section_in_Mb_at_every_0.5_eV_from_528_eV": {"r²SCAN, whole hole": "0.00 0.00 0.00 0.00 0.01 0.04 0.11 0.23 0.37 0.59 0.91 0.95 0.75 0.68 0.69 0.69 0.73 0.76 0.74 0.75 0.72 0.65 0.60 0.55 0.51 0.53 0.52 0.46 0.40 0.40 0.39 0.34 0.33 0.35 0.36 0.35 0.36 0.37 0.36 0.35 0.36", "r²SCAN, half a hole": "0.00 0.00 0.00 0.01 0.04 0.09 0.16 0.25 0.34 0.54 0.83 0.89 0.79 0.78 0.77 0.79 0.85 0.84 0.85 0.89 0.87 0.83 0.78 0.69 0.70 0.72 0.65 0.55 0.51 0.52 0.46 0.41 0.42 0.42 0.40 0.41 0.42 0.41 0.40 0.42 0.42", "LAK, whole hole": "0.00 0.00 0.00 0.00 0.02 0.05 0.13 0.25 0.38 0.60 0.91 0.93 0.74 0.69 0.67 0.67 0.72 0.73 0.71 0.71 0.68 0.62 0.57 0.53 0.50 0.51 0.50 0.45 0.40 0.39 0.38 0.33 0.33 0.36 0.35 0.34 0.36 0.37 0.35 0.34 0.35"}, "peaks_in_eV_(and_Mb)": {"r²SCAN, whole hole": "533.3 (0.98), 536.4 (0.76)", "r²SCAN, half a hole": "533.3 (0.90), 537.6 (0.89), 540.3 (0.72)", "LAK, whole hole": "533.2 (0.97), 536.4 (0.74)"}, "edge_eV": {"r²SCAN, whole hole": 531.59, "r²SCAN, half a hole": 531.52, "LAK, whole hole": 531.52}, "mean_energy_eV": {"r²SCAN, whole hole": 538.48, "r²SCAN, half a hole": 538.7, "LAK, whole hole": 538.43}}, "absorption_with_the_defect": {"cross-section_in_Mb_at_every_0.5_eV_from_528_eV": {"r²SCAN, whole hole": "0.00 0.00 0.00 0.00 0.01 0.06 0.14 0.26 0.38 0.63 1.01 1.11 0.84 0.71 0.72 0.64 0.61 0.65 0.62 0.57 0.54 0.55 0.57 0.57 0.58 0.62 0.61 0.54 0.45 0.41 0.39 0.34 0.31 0.34 0.35 0.33 0.33 0.35 0.35 0.34 0.36", "r²SCAN, half a hole": "0.00 0.00 0.00 0.01 0.05 0.10 0.19 0.27 0.37 0.60 0.91 1.03 0.95 0.91 0.86 0.77 0.78 0.78 0.70 0.64 0.65 0.69 0.71 0.70 0.73 0.80 0.75 0.64 0.56 0.53 0.46 0.40 0.40 0.41 0.39 0.38 0.40 0.40 0.39 0.40 0.42", "LAK, whole hole": "0.00 0.00 0.00 0.00 0.02 0.08 0.17 0.28 0.39 0.63 0.98 1.04 0.82 0.74 0.70 0.62 0.60 0.63 0.59 0.54 0.52 0.52 0.55 0.57 0.58 0.60 0.59 0.52 0.44 0.40 0.38 0.33 0.31 0.33 0.33 0.32 0.33 0.35 0.35 0.35 0.36"}, "peaks_in_eV_(and_Mb)": {"r²SCAN, whole hole": "533.3 (1.14), 536.6 (0.65), 540.7 (0.63)", "r²SCAN, half a hole": "533.4 (1.03), 536.2 (0.80), 540.5 (0.80)", "LAK, whole hole": "533.3 (1.08), 540.7 (0.60)"}, "edge_eV": {"r²SCAN, whole hole": 531.48, "r²SCAN, half a hole": 531.37, "LAK, whole hole": 531.37}, "mean_energy_eV": {"r²SCAN, whole hole": 538.38, "r²SCAN, half a hole": 538.55, "LAK, whole hole": 538.35}}, "change_from_the_perfect_film_eV": {"edge": {"r²SCAN, whole hole": -0.11, "r²SCAN, half a hole": -0.16, "LAK, whole hole": -0.14}, "mean energy": {"r²SCAN, whole hole": -0.1, "r²SCAN, half a hole": -0.15, "LAK, whole hole": -0.07}}, "run_times": ["r²SCAN ground state, with core levels and field gradients, in VASP, 2 runs (167 to 168 atoms): 799 to 902 s each on 16 vCPUs (AMD EPYC, Intel Xeon).", "r²SCAN single point with a core hole, and its absorption at that density, in VASP, 2 runs (167 to 168 atoms): 2,570 to 3,840 s each on 16 vCPUs (AMD EPYC).", "r²SCAN single point with half a core hole, and its absorption at that density, in VASP, 2 runs (167 to 168 atoms): 1,589 to 2,414 s each on 16 vCPUs (AMD EPYC).", "LAK single point with a core hole, and its absorption at that density, in VASP, 2 runs (167 to 168 atoms): 2,636 to 2,984 s each on 16 vCPUs (AMD EPYC).", "LAK ground state, with core levels and field gradients, in VASP, 2 runs (167 to 168 atoms): 816 to 852 s each on 16 vCPUs (AMD EPYC, Intel Xeon)."]}